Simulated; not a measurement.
{"formula": "Mg3TeO6", "space_group": "R-3", "property": "point defect", "of": {"defect": "Sb on Te's site", "site": ["Te", "3a", 0, 0, 0]}, "method": {"name": "DD-RSH-CAM supercell at one k-point, with the atoms held where r²SCAN left them after a search in PBEsol, and corrected for its size", "program": "VASP 6.6.1, with our DFT code for the band gap and the permittivities, and pydefect 0.10.1 for the correction", "known_error": "Four deep acceptors' levels were 0.4 to 1.2 eV deeper than measured."}, "notes": ["Charges from +1 to −1 were calculated, in a supercell of 80 atoms whose images lie 10.3 Å apart. There, at one mean-value k-point, away from Γ, VASP relaxed twelve defect structures with PBEsol, and then, with r²SCAN, the best at each charge that the defect held. A relaxation stops, often at its first step in the second functional, once it is predicted to gain under 4 meV more in the first or 8 meV in the second, and that gain is counted. One that runs out of steps may have up to 50 meV left. The size correction (after Kumagai and Oba) uses a static permittivity of 7.6 to 9.2 by axis. Of two sites it is on the one that is lowest at a charge of −1, by 0.08 eV in PBEsol. Its other charges were started only there, and on another site its levels may differ.", "VASP then ran DD-RSH-CAM on four of the defect's structures and on the perfect cell, with the atoms held. Those are the states that were stable in r²SCAN or might become so, and the hybrid hasn't tested any other charge. The valence-band top is the perfect cell's highest level, moved by r²SCAN's step from its k-point to the true top, and the gap of 7.2 eV is DD-RSH-CAM's by our DFT code. These values leave out spin–orbit coupling, which hardly changes the ground state's gap. DD-RSH-CAM's share of exact exchange falls from 100% at short range to 32% at long range, which is the inverse of the crystal's electronic permittivity, and is half way between at 0.3 Å.", "This Sb has no valence electron left to give once the defect's charge is −1, so at +1 the further holes are on the host's atoms. Only the nearest neighbours are listed, so longer bonds may be left out.", "The remaining notes are on the crystal's structure and ground state.", "The gap in r²SCAN is typically 20 to 30% too narrow, by our tests."], "caution": "Some of these results are doubtful; see the notes after them.", "structure": {"cell": {"a": 8.6, "c": 10.323}, "sites": [["Mg", "18f", 0.0404, 0.2654, 0.2111], ["Te", "3a", 0, 0, 0], ["Te", "3b", 0, 0, 0.5], ["O", "18f", 0.025, 0.1857, 0.8844], ["O", "18f", 0.0291, 0.2017, 0.4006]], "relaxed_in": "r²SCAN", "starting_structure": "a calculated one from the Materials Project"}, "values": {"host_band_gap_eV": 7.23, "stable_charges": [1, 0, -1], "further_charges_may_be_stable": true, "transition_levels": [{"charges": "+1/0", "above_valence_band_eV": 1.75, "below_conduction_band_eV": 5.48}, {"charges": "0/-1", "above_valence_band_eV": 2.17, "below_conduction_band_eV": 5.06}]}, "ground_state": {"method": "r²SCAN", "program": "our DFT code", "energy_above_hull_meV_per_atom": 0, "magnetic_order": "none"}, "notes_on_the_results": {"notes": ["As the Fermi level rises through the gap, the defect's charge goes from +1 to 0, then −1. (+1/0) lies 1.75 eV above the valence-band top and 5.48 eV below the conduction-band bottom. (0/−1) lies 2.17 eV above the valence-band top and 5.06 eV below the conduction-band bottom.", "Counting from the valence-band top, the study from r²SCAN's energies, in HSE06's gap of 5.1 eV, has (0/−1) at 1.51 eV. That puts (0/−1) 3.59 eV below HSE06's conduction-band bottom. That study's energy at a charge of 0 isn't plain r²SCAN's, whose self-interaction tends to spread a carrier. The trapped hole's energy is taken from its orbital, as calculated in the same structure without that carrier.", "At a charge of −1, it has 6 O at 1.97 Å, where Te had 6 O at 1.92 Å. At a charge of 0, with one unpaired electron and 87% of the atoms' spin on two O, it has 6 O at 1.93 to 2.01 Å, where Te had 6 O at 1.92 Å. At a charge of +1, it has 6 O at 1.90 to 2.09 Å, where Te had 6 O at 1.92 Å.", "At a charge of +1, DD-RSH-CAM leaves a force of 1.1 eV/Å, net of any in the perfect cell, on an atom, so that state might gain up to some tenths of an eV by relaxing. With self-interaction taken out, the study in r²SCAN traps a hole 1.51 eV from the valence-band top, at a charge of 0. Methods can differ by half an eV or more on such a carrier, even on one structure.", "No starting structure put a second hole into the first one's distortion, so a state with two may lie lower than any here, which would deepen its level or add one.", "In the study in r²SCAN, the last hole at a charge of +1 is bound hardly more deeply, if at all, than one that traps itself in the perfect crystal, which gains 0.80 eV with its self-interaction avoided. So it may belong or pass to the host, and that charge may not be stable. In our tests on nine oxides of Zn, Cd or main-group metals, DD-RSH-CAM's gap was always wider than the measured one, by 0.7 eV on average. So this gap may be too wide, and levels may lie nearer one edge or both than is given.", "The remaining notes are on the crystal's structure and ground state.", "Learned potentials relaxed some other structures of this formula and put them higher, and DFT didn't calculate them, so one may still be lower."]}, "run_times": {"this_property": ["Our DFT code, r²SCAN DFPT permittivity and Born charges with their ground state (20 atoms, 54 k-points, further k-points of its own for the field's response): 11 s on 16 vCPUs (AMD EPYC).", "Our DFT code, RPA@r²SCAN dielectric matrix at one q-point with its ground state (20 atoms, 4 k-points, 919 empty bands, 150 eV screening cutoff): 11 s on 16 vCPUs (AMD EPYC).", "Our DFT code, DD-RSH-CAM single point (20 atoms, 3×3×3 k-mesh): 16 s on 16 vCPUs (AMD EPYC).", "Our DFT code, DD-RSH-CAM's screened stand-in single point with band energies (20 atoms, 3×3×3 k-mesh, bands at 2 k-points): 50 s on 16 vCPUs (AMD EPYC).", "Our DFT code, r²SCAN single point (20 atoms, 54 k-points): 5 s on 4 vCPUs (AMD EPYC 9R45).", "Our DFT code, HSE06 single point with band energies (20 atoms, 3×3×3 k-mesh, bands at 2 k-points): 34 s on 16 vCPUs (AMD EPYC).", "Our DFT code, r²SCAN single point with band energies (20 atoms, 108 k-points, bands at 4 k-points): 10 s on 4 vCPUs (AMD EPYC).", "Our DFT code, r²SCAN DFPT Γ-point phonons, permittivity and Born charges with their ground state (20 atoms, 54 k-points, further k-points of its own for the field's response): 30 s on 16 vCPUs (AMD EPYC).", "pydefect, finite-size charge corrections, 19 runs: 2 to 3 s each on 4 vCPUs (AMD EPYC), summing to 46 s.", "Its runs, timed or not, include those on the perfect crystal, and the semilocal search for the defect's structures."]}}